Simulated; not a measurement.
{"formula": "BaLaAuSeS2", "space_group": "Cmcm", "property": "point defect", "of": {"defect": "Au vacancy"}, "method": {"name": "HSE06 supercell at one k-point, with the atoms held where r²SCAN+rVV10 left them after a search in PBEsol, and corrected for its size", "program": "VASP 6.6.1, with our DFT code for the band gap and the permittivities, and pydefect 0.10.1 for the correction", "known_error": "This sort of defect wasn't checked systematically, but donors' levels deeper than 0.1 eV were 0.3 eV from measured ones on average, and anion vacancies' 0.5 eV; it binds localised holes less deeply than our study in r²SCAN, by up to 2 eV in the widest gaps."}, "notes": ["Charges from +1 to −1 were calculated, in a supercell of 60 atoms whose images lie 10.9 Å apart. There, at one mean-value k-point, away from Γ, VASP relaxed eight defect structures with PBEsol, and then, with r²SCAN+rVV10, the best at each charge that the defect held. A relaxation stops, often at its first step in the second functional, once it is predicted to gain under 4 meV more in the first or 8 meV in the second, and that gain is counted. One that runs out of steps may have up to 50 meV left. The size correction (after Kumagai and Oba) uses a static permittivity of 12.2 to 19.1 by axis.", "The remaining notes are on the crystal's structure and ground state.", "The gap in r²SCAN+rVV10 is typically 20 to 30% too narrow, by our tests."], "caution": "Some of these results are doubtful; see the notes after them.", "values": {"host_band_gap_eV": 2.43, "stable_charges": [0, -1], "further_charges_may_be_stable": true, "transition_levels": [{"charges": "0/-1", "above_valence_band_eV": 0.04, "below_conduction_band_eV": 2.39, "kind": "shallow acceptor"}]}, "structure": {"cell": {"a": 4.231, "b": 13.939, "c": 10.941}, "sites": [["Ba", "4c", 0, 0.2414, 0.25], ["La", "4a", 0, 0, 0], ["Au", "4c", 0, 0.5334, 0.25], ["Se", "4c", 0, 0.9139, 0.25], ["S", "8f", 0, 0.3636, 0.5637]], "relaxed_in": "r²SCAN+rVV10", "starting_structure": "a calculated one from the Open Quantum Materials Database"}, "ground_state": {"method": "r²SCAN+rVV10", "program": "our DFT code", "energy_above_hull_meV_per_atom": 44, "magnetic_order": "none"}, "notes_on_the_results": {"notes": ["VASP then ran HSE06 on three of the defect's structures and on the perfect cell, with the atoms held. Those are the states that were stable in r²SCAN or might become so, and the hybrid hasn't tested any other charge. The valence-band top is the perfect cell's highest level, moved by r²SCAN's step from its k-point to the true top, and the gap of 2.4 eV is HSE06's by our DFT code. These values leave out spin–orbit coupling, which narrows the ground state's gap by 0.02 eV.", "As the Fermi level rises through the gap, the defect's charge goes from 0 to −1. (0/−1) is shallow: no deeper state of its hole was found, and a hydrogen-like model with a calculated band mass of 0.74 free-electron masses binds it by roughly 0.037 eV. No positive state was found to be stable in the gap (but no starting structure put a second hole into the first one's distortion).", "Counting from the valence-band top, the study from r²SCAN+rVV10's energies, in the same gap, has (0/−1) at 0.09 eV. That study's energy at a charge of 0 isn't plain r²SCAN's, whose self-interaction tends to spread a carrier. The trapped hole's energy is taken from its orbital, as calculated in the same structure without that carrier.", "At a charge of −1, its 2 nearest S (at first 2.49 Å away) move by under 0.05 Å on average, and its 2 nearest Se (at first 2.69 Å away) move about 0.05 Å inwards.", "Much of the conduction-band bottom lies on La, whose 4f levels r²SCAN+rVV10 misplaces, so the defect's levels are less sure than usual.", "A shallow level's depth isn't the hybrid's own, since the model takes its mass and permittivity from the study in r²SCAN. HSE06 often makes so wide a gap too narrow, by a few tenths of an eV or, in the widest, by over 2 eV, so levels may lie further from one edge or both than is given, and one just inside the true gap may be missed."]}, "run_times": {"this_property": ["Our DFT code, r²SCAN single point, 2 runs (12 atoms): 14 s (48 k-points) and 22 s (144 k-points) on 4 vCPUs (AMD EPYC).", "Our DFT code, r²SCAN single point with band energies (12 atoms, 48 k-points, bands at 52 k-points): 9 s on 16 vCPUs (AMD EPYC).", "Our DFT code, r²SCAN single point with band energies, 2 runs (12 atoms, 48 k-points, bands at 8 k-points): 10 to 19 s each on 4 vCPUs (AMD EPYC).", "Our DFT code, HSE06 single point with band energies (12 atoms, 48 k-points, bands at 2 k-points): 3.4 min on 16 vCPUs (AMD EPYC).", "Our DFT code, r²SCAN single point with band energies (12 atoms, 81 k-points, bands at 4 k-points): 12 s on 4 vCPUs (AMD EPYC).", "Our DFT code, r²SCAN DFPT Γ-point phonons, permittivity and Born charges with their ground state (12 atoms, 81 k-points, further k-points of its own for the field's response): 57 s on 16 vCPUs (AMD EPYC).", "pydefect, finite-size charge corrections, 14 runs: 2 to 6 s each on 4 vCPUs, summing to 46 s.", "Its runs, timed or not, include those on the perfect crystal, and the semilocal search for the defect's structures."]}}